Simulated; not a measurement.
{"formula": "Ir3Te4Se2", "space_group": "C2/m", "property": "orbital make-up of the electronic states", "method": {"name": "r²SCAN, with Löwdin's projections of the states", "program": "our DFT code", "known_error": "In our tests on 61 crystals, our DFT code and VASP agreed within 0.05 eV on a centre and 1 point on a share nine times in ten, but another choice of orbitals often changes a share by 10 to 60% of itself, and typically moves a centre by 0.1 eV, or by 0.3 for an early metal's d and 0.7 for a metal's p."}, "notes": ["Our DFT code projects the states on free atoms' orbitals, made orthogonal by Löwdin's method, and our own script averages over energy, so counts and shares are approximate.", "A shell's centre is the mean energy of the middle 80% of its filled states, over all its element's atoms, and its marks are the means around their 10% and 90% points. Its count includes its share of the bonds, so a formally empty shell has one too.", "Energies are from the Fermi level, and states are counted down to −12 eV, or −17 for Te 5s, Te 5p and Se 4p. A shell may have gaps between its marks, so its centre is a mean and needn't be a level. Weight in a distant band can pull a mark far out, and the centre too.", "Densities of states are of both spins, and are converged to about 5%, except beside narrow peaks and in dips. Those at the Fermi level are averaged over about 0.1 eV, so beside a steep edge they take in its tail.", "The rest of the states lies in shells that aren't named, such as most elements' outer s, or in no orbital, as between the atoms. Most metals' empty p shells aren't projected on, so their neighbours' counts and shares take in part of that weight.", "These states are calculated without spin–orbit coupling, which would split Ir 5d, Se 4p and Te 5p."], "caution": "The crystal's structure or ground state is in some doubt; see the notes after the results.", "values": {"filled_shells": {"Ir 5d": {"electrons_per_atom": 7.9, "centre_eV": -3.25, "lower_mark_eV": -5.7, "upper_mark_eV": -1.4}, "Te 5s": {"electrons_per_atom": 1.8, "centre_eV": -12.05, "lower_mark_eV": -13.3, "upper_mark_eV": -7.3}, "Te 5p": {"electrons_per_atom": 4.0, "centre_eV": -3.94, "lower_mark_eV": -6.6, "upper_mark_eV": -1.0}, "Se 4p": {"electrons_per_atom": 4.2, "centre_eV": -4.38, "lower_mark_eV": -6.7, "upper_mark_eV": -1.4}}, "states_at_the_fermi_level_per_eV_per_atom": 0.39, "mean_states_per_eV_per_atom_in_ranges_from_the_fermi_level": {"−1.5 to 0 eV": 0.47, "−0.3 to 0 eV": 0.32, "0 to 0.3 eV": 0.43, "0 to 1.5 eV": 0.41}, "shares_at_the_fermi_level_percent": {"Ir 5d": 35, "Se 4p": 32, "Te 5p": 24, "Te 5s": 3, "the rest": 6}, "states_at_the_fermi_level_per_eV_per_atom_of_its_element": {"Ir 5d": 0.4, "Te 5s": 0.026, "Te 5p": 0.21, "Se 4p": 0.55}}, "structure": {"cell": {"a": 19.54, "b": 3.937, "c": 5.328, "beta": 92.77}, "sites": [["Ir", "2a", 0, 0, 0], ["Ir", "4i", 0.3446, 0, 0.5073], ["Te", "4i", 0.1174, 0, 0.7763], ["Te", "4i", 0.217, 0, 0.2539], ["Se", "4i", 0.4583, 0, 0.7344]], "relaxed_in": "r²SCAN", "starting_structure": "a calculated one from the Open Quantum Materials Database"}, "ground_state": {"method": "r²SCAN", "program": "our DFT code", "energy_above_hull_meV_per_atom": 69, "magnetic_order": "none"}, "notes_on_the_results": {"notes": ["Within 1.5 eV of the Fermi level the density of states, per eV and atom and averaged over about 0.1 eV, is highest (0.80) at the lower end of that range. Within 1.5 eV of the Fermi level it is lowest (0.21) at +0.75 eV.", "The remaining notes are on the crystal's structure and ground state.", "The crystal lies 69 meV per atom above another structure of this formula, one from OQMD in space group C2/m too but with its atoms arranged differently."]}, "run_times": {"this_property": ["Our DFT code, r²SCAN single point with density of states (9 atoms, 567 k-points, 3,757-point k-mesh for the density of states): 3.0 min on 16 vCPUs (Intel Xeon)."]}}